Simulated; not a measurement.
{"reaction": "GeH3(tBu) → GeH3 + tBu", "what": "Loss of tBu from (tert-butyl)germane as a radical, in the gas", "ligands": {"tBu": "tert-butyl"}, "about": "Each species is calculated as one uncharged molecule in vacuum, in its lowest form found, whatever its form in a real solid, liquid or vapour. Molecules are chosen to fill series, and some have never been made.", "series": ["Loss of tBu from MH3(tBu) as a radical, in the gas", "Loss of X from GeH3X as a radical, in the gas", "Loss of tBu from Ge(tBu)Z3 as a radical, in the gas"], "method": {"program": "The DFT code, in Gaussian basis sets, with all electrons and scalar relativity (X2C).", "structures": "Shapes, conformers and spins were searched with the learned potential OrbMol-v2. The lowest few of each spin were then relaxed in PBE0-D3(BJ), which also gave the harmonic vibrations. That used x2c-TZVPPall on C and H, and the energies' basis on other atoms.", "energies": "Single points on those structures, each with a search for lower electronic states, in x2c-TZVPPall (quadruple zeta from K on) with added diffuse functions, and with no counterpoise correction. Open shells are unrestricted, and so is a singlet where that lowers it. Each species has the spin that is lowest in ωB97M-V, which is the main method. ωB97M(2) is a double hybrid.", "CCSD(T)": "On restricted Hartree–Fock orbitals, in x2c-TZVPPall, plus MP2's change on going to x2c-QZVPPall with added diffuse functions. Hf to Hg instead have cc-pwCVTZ-PP and cc-pwCVQZ-PP, with core potentials. The valence is correlated, with any shells just under it, and the rest is frozen. It isn't extrapolated to a complete basis.", "thermal_terms": "An ideal gas at 1 bar, of rigid rotors with PBE0-D3(BJ)'s unscaled harmonic vibrations. The entropy of modes under about 100 cm⁻¹ is damped by Grimme's formula. Only one conformer counts, so entropies and free energies of floppy molecules are rough. All the methods share these terms, and the spin–orbit shift.", "charges_and_bond_orders": "Intrinsic charges and spin populations come from the DFT code's own form of intrinsic atomic orbitals, and bond orders are Wiberg–Mayer indices in similar orbitals.", "spin_orbit_coupling": "Only degenerate radicals' first-order lowering is counted, from their PBE0 orbitals, or for a free atom from the DFT code's built-in PBE atom."}, "check_against_measurements": "On 36 measured main-group bond enthalpies (nearly all to H, halogens or alkyls, and none of them to Ga or In), ωB97M-V is off by a mean of 10 kJ/mol (3.1%), and passes the marks that were set beforehand. Its changes between like molecules are 18% off, and 40 of the 40 clear ones have the right sign. The other methods' mean errors are PBE0-D3(BJ) 4.7% on 39, r²SCAN-D4 5.4% on 39, ωB97M(2) 3.3%, CCSD(T) 3.3% on 38. Cases that the two ωB97M functionals were probably fitted to don't count for those.", "check_of_the_search": "Of 139 random reactions that were searched again, with 2.5 times the effort and other random starts, 0 of 263 species and 2 of 32 saddles came out over 4 kJ/mol lower. The largest fall in a barrier was 41 kJ/mol (13%). The reaction enthalpies moved by a mean of 0.1 kJ/mol (0.04%). That leaves out 1 whose repeat hadn't ended.", "products_less_reactants": {"enthalpy_at_298_K_kJ_per_mol": {"ωB97M-V": 287.4, "PBE0-D3(BJ)": 273.7, "r²SCAN-D4": 257.8, "ωB97M(2)": 299.5, "CCSD(T)": 298.6}, "agreement": "The 5 values agree on its sign. They span 42 kJ/mol, or 15% of ωB97M-V's.", "its_parts_kJ_per_mol": {"ωB97M-V electronic energy": 301.8, "spin–orbit shift": 0.0, "PBE0-D3(BJ) zero-point energy": -19.9, "heating to 298 K": 5.5}, "PBE0-D3(BJ)_entropy_at_298_K_J_per_mol_K": 189, "ωB97M-V_Gibbs_energy_at_1_bar_kJ_per_mol": {"298 K": 231, "500 K": 193, "700 K": 156}, "D3(BJ)_dispersion's_part_of_PBE0's_value_kJ_per_mol": 12.7}, "the_broken_bond_in_PBE0-D3(BJ)": {"ligand": "tBu", "distances_Å": {"Ge–C": 1.972}, "bond_order": 0.89, "relaxed_force_constant_N_per_m": 235, "ligand's_intrinsic_charge_e": -0.17, "ligand's_Bader_charge_e": -0.32, "electronic_energy_to_part_the_unrelaxed_fragments_kJ_per_mol": 323, "their_relaxation_afterwards_kJ_per_mol": {"the rest": -1, "the ligand": -34}}, "ceilings_on_the_rate": {"method": "A rough ceiling, as no path was searched: the equilibrium constant, times the rate at which the two products would rejoin if every collision of hard spheres 5 Å across did so, and at most kT/h. A barrier to rejoining, a change of spin or the need to line up makes the real rate lower, perhaps by powers of ten. It's the forward rate alone, in the high-pressure limit, so a small molecule at a reactor's pressure can be far slower, and a surface far faster. The rates aren't checked against measurements, and an error of 10 kJ/mol changes one 8-fold at 300 °C. The methods share their entropies, whose error can be tenfold too, and isn't in the spread.", "200 °C": {"log10_of_the_rate_per_s": {"ωB97M-V": -12.1, "PBE0-D3(BJ)": -10.5, "r²SCAN-D4": -8.8, "ωB97M(2)": -13.4, "CCSD(T)": -13.3}, "spread_across_methods_in_powers_of_ten": 4.6, "in_ωB97M-V": {"set_by": "the products' parting", "ΔH_kJ_per_mol": 287, "log10_of_the_prefactor_of_exp(−ΔH/RT)_per_s": 19.6}}, "300 °C": {"log10_of_the_rate_per_s": {"ωB97M-V": -6.6, "PBE0-D3(BJ)": -5.3, "r²SCAN-D4": -3.9, "ωB97M(2)": -7.7, "CCSD(T)": -7.6}, "spread_across_methods_in_powers_of_ten": 3.8, "in_ωB97M-V": {"set_by": "the products' parting", "ΔH_kJ_per_mol": 286, "log10_of_the_prefactor_of_exp(−ΔH/RT)_per_s": 19.5}}, "400 °C": {"log10_of_the_rate_per_s": {"ωB97M-V": -2.8, "PBE0-D3(BJ)": -1.7, "r²SCAN-D4": -0.5, "ωB97M(2)": -3.7, "CCSD(T)": -3.6}, "spread_across_methods_in_powers_of_ten": 3.2, "in_ωB97M-V": {"set_by": "the products' parting", "ΔH_kJ_per_mol": 285, "log10_of_the_prefactor_of_exp(−ΔH/RT)_per_s": 19.3}}}, "species": [{"species": "GeH3(tBu)", "name": "(tert-butyl)germane", "formula": "C4H12Ge", "spin": "singlet", "starts_relaxed": {"by the learned potential": 16, "by DFT, until clearly higher": 1}, "in_PBE0-D3(BJ)": {"bonds_to_the_centre": [{"ligand": "H", "count": 3, "distances_Å": {"Ge–H": 1.533}, "bond_order": 0.96, "relaxed_force_constant_N_per_m": 262, "ligand's_intrinsic_charge_e": -0.09}, {"ligand": "tBu", "count": 1, "distances_Å": {"Ge–C": 1.972}, "bond_order": 0.89, "relaxed_force_constant_N_per_m": 235, "ligand's_intrinsic_charge_e": -0.17}], "angles_degrees": {"C–Ge–H": [110], "H–Ge–H": [109]}, "centre's_charge_e": {"intrinsic": 0.45, "Bader": 1.4}, "dipole_moment_D": 0.84, "highest_filled_level_eV": -7.67, "orbital_gap_eV": 7.39, "zero_point_energy_kJ_per_mol": 378.5, "entropy_at_298_K_J_per_mol_K": 354, "strongest_harmonic_infrared_bands_[cm⁻¹,km/mol]": [[821, 163], [2121, 96], [2130, 283], [3021, 112], [3090, 74]], "atoms_Å": "Ge 0.000 0.000 0.000; H -0.697 -0.801 -1.106; H 0.417 1.361 -0.568; H 1.260 -0.755 0.437; C -0.495 1.046 2.610; C -1.215 0.244 1.534; C -2.456 0.993 1.063; C -1.605 -1.126 2.075; H 0.403 0.535 2.964; H -1.154 1.193 3.474; H -0.200 2.035 2.250; H -2.207 1.980 0.665; H -3.147 1.140 1.901; H -2.993 0.443 0.287; H -2.282 -1.014 2.929; H -2.121 -1.728 1.323; H -0.734 -1.690 2.417"}}, {"species": "GeH3", "name": "germanium trihydride", "formula": "H3Ge", "spin": "doublet", "⟨S²⟩_in_ωB97M-V": 0.751, "starts_relaxed": {"by the learned potential": 16, "by DFT, until clearly higher": 3}, "in_PBE0-D3(BJ)": {"bonds_to_the_centre": [{"ligand": "H", "count": 3, "distances_Å": {"Ge–H": 1.531}, "bond_order": 0.98, "relaxed_force_constant_N_per_m": 261, "ligand's_intrinsic_charge_e": -0.07}], "angles_degrees": {"H–Ge–H": [111]}, "centre's_charge_e": {"intrinsic": 0.21, "Bader": 0.98}, "centre's_intrinsic_spin_population": 0.97, "dipole_moment_D": 0.02, "highest_filled_level_eV": -6.28, "orbital_gap_eV": 3.5, "zero_point_energy_kJ_per_mol": 52.6, "entropy_at_298_K_J_per_mol_K": 230, "strongest_harmonic_infrared_bands_[cm⁻¹,km/mol]": [[697, 41], [858, 100], [2096, 14], [2142, 283]], "atoms_Å": "Ge 0.000 0.000 0.000; H -1.111 -0.764 -0.724; H 1.319 -0.076 -0.774; H -0.406 1.453 0.260"}}, {"species": "tBu", "name": "tert-butyl radical", "formula": "C4H9", "smiles": "C[C](C)C", "spin": "doublet", "⟨S²⟩_in_ωB97M-V": 0.754}], "run_times": ["search over shapes, conformers and spins, with the learned potential OrbMol-v2, 3 runs (4 to 17 atoms): 9 to 55 s each on 4 vCPUs (AMD EPYC, Intel Xeon).", "PBE0-D3(BJ) relaxations and vibrations, in the DFT code (17 atoms): 93 s on 8 vCPUs (AMD EPYC).", "single points in four functionals, with PBE0's charges and bond orders, in the DFT code (17 atoms): 84 s on 8 vCPUs (AMD EPYC).", "PBE0-D3(BJ) relaxations and vibrations, in the DFT code, 2 runs (4 to 13 atoms): 29 to 42 s each on 4 vCPUs (AMD EPYC).", "single points in four functionals, with PBE0's charges and bond orders, in the DFT code, 2 runs (4 to 13 atoms): 13 to 39 s each on 4 vCPUs (AMD EPYC).", "CCSD(T) in a triple-zeta basis, and MP2 in a quadruple-zeta one, in the DFT code (17 atoms): 100 s on 16 vCPUs (AMD EPYC).", "CCSD(T) in a triple-zeta basis, and MP2 in a quadruple-zeta one, in the DFT code (4 atoms): 5 s on 4 vCPUs (AMD EPYC).", "CCSD(T) in a triple-zeta basis, and MP2 in a quadruple-zeta one, in the DFT code (13 atoms): 83 s on 8 vCPUs (AMD EPYC).", "PBE0-D3(BJ) single points of the two unrelaxed fragments, in the DFT code (4 atoms): 4 s on 4 vCPUs (AMD EPYC)."]}